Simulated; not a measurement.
{"formula": "HfNi2P2", "space_group": "P-3m1", "property": "plasma frequency and Fermi velocity", "method": {"name": "r²SCAN", "program": "The DFT code and BoltzTraP2 26.3.1", "known_error": "In our tests on 28 metals, its plasma frequencies missed the measured ones by 13% in the median and were mostly too high, most of all in the magnets Fe and FeSn, at 1.7 and 2.6 times the measured."}, "notes": ["BoltzTraP2 interpolated the bands from 3562 irreducible k-points. The sums over the Fermi surface are at 300 K, without spin–orbit coupling. The plasma frequency is Drude's, unscreened. All electrons are taken to have one mean free path λ, which isn't calculated. Correlations that make electrons heavier are left out.", "These are the figures of the magnetic order that is given, and can change much with that order."], "caution": "The crystal's structure or ground state is in some doubt; see the notes after the results.", "structure": {"cell": {"a": 3.69, "c": 5.977}, "sites": [["Hf", "1a", 0, 0, 0], ["Ni", "2d", "1/3", "2/3", 0.3616], ["P", "2d", "1/3", "2/3", 0.7371]], "relaxed_in": "r²SCAN", "starting_structure": "a calculated one from the Alexandria database"}, "values": {"plasma_frequency_eV": 4.16, "rms_fermi_velocity_1e5_m_per_s": 4.35, "resistivity_times_mean_free_path_1e-16_ohm_m2": 14.1, "lowest_plasma_frequency_eV": 3.95, "highest_plasma_frequency_eV": 4.54, "resistivity_times_mean_free_path_along_best_axis_1e-16_ohm_m2": 12.3, "resistivity_times_mean_free_path_along_worst_axis_1e-16_ohm_m2": 15.2}, "ground_state": {"method": "r²SCAN", "program": "dft", "energy_above_hull_meV_per_atom": 10, "magnetic_order": "antiferromagnetic", "kind_of_order_is_decided_in_this_method": false}, "notes_on_the_results": {"notes": ["The plasma frequency is 3.95 eV in the ab plane and 4.54 along c, with a root mean square of 4.16. On their own k-mesh, these sums have 0.49 states per eV and atom at the Fermi level.", "The resistivity times λ is 15.2 × 10⁻¹⁶ Ω m² in the ab plane and 12.3 along c, with a harmonic mean of 14.1.", "The remaining notes are on the crystal's structure and ground state.", "The magnetic order is undecided, since the lowest states are too close to rank with confidence. Only some starts reach its moments, and DFT often gives such a metal moments that the real one lacks, so this one's may not be real."]}, "run_times": {"this_property": ["r²SCAN single point with band energies, 15 runs (10 atoms, 845 k-points, spin-polarised): from 16 s (bands at 77 k-points) to 38 s (bands at 320 k-points) on 16 vCPUs (AMD EPYC), summing to 7.4 min.", "BoltzTraP2, band interpolation and Boltzmann transport, 4 runs (10 atoms, 12 bands): from 7 s (77 irreducible k-points) to 15 s (1,230 irreducible k-points) on 4 vCPUs (AMD EPYC), summing to 38 s.", "BoltzTraP2, band interpolation and Boltzmann transport (10 atoms, 12 bands, 3,562 irreducible k-points): 60 s on 32 vCPUs (AMD EPYC).", "Together these used 2.6 vCPU-hours."]}}